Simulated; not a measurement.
{"formula": "Co5(TeO3)4Cl2", "space_group": "C2/c", "property": "Bader charges", "method": {"name": "r²SCAN+U+rVV10 (U = 2.3 eV on Co), with Bader's analysis of the density", "program": "our DFT code", "known_error": "In our tests on over 100 crystals, our DFT code's and VASP's mean charges of an element differed by 0.01 e in the median, and by about 0.3 e at most, in perchlorates, where our DFT code's match a calculation with all the electrons."}, "notes": ["A Bader charge is not an oxidation state: in a salt it's usually smaller, and in an alloy it also counts how the atoms share the space.", "Our own script averages the atoms' charges, and gives any maximum of the density on a bond between two like atoms of a non-metal or metalloid to those atoms.", "The values leave out spin–orbit coupling.", "The remaining notes are on the crystal's structure and ground state.", "In our tests on oxides, the gap in r²SCAN with a U missed measured ones by 0.5 eV on average, and was about as often too wide as too narrow.", "r²SCAN+U+rVV10 can choose the wrong magnetic order, or give one to a crystal that really has none."], "structure": {"cell": {"a": 19.379, "b": 5.252, "c": 16.305, "beta": 124.72}, "sites": [["Co", "4e", 0, 0.2317, 0.25], ["Co", "8f", 0.0076, 0.2216, 0.6168], ["Co", "8f", 0.0925, 0.2173, 0.4748], ["Te", "8f", 0.1307, 0.3143, 0.1424], ["Te", "8f", 0.1504, 0.294, 0.8777], ["Cl", "8f", 0.2422, 0.3217, 0.5979], ["O", "8f", 0.0432, 0.1621, 0.1453], ["O", "8f", 0.0658, 0.49, 0.3677], ["O", "8f", 0.0726, 0.3909, 0.5694], ["O", "8f", 0.0795, 0.0162, 0.8563], ["O", "8f", 0.1006, 0.1422, 0.0241], ["O", "8f", 0.1176, 0.3418, 0.7482]], "relaxed_in": "r²SCAN+U+rVV10 (U = 2.3 eV on Co)", "starting_structure": "a calculated one from the Materials Project"}, "values": {"mean_charges_e": {"Co": 1.43, "Te": 2.34, "Cl": -0.72, "O": -1.25}, "mean_basin_volumes_Å3": {"Co": 9.7, "Te": 19.8, "Cl": 28.5, "O": 13.0}}, "ground_state": {"method": "r²SCAN+U+rVV10", "program": "our DFT code", "energy_above_hull_meV_per_atom": 4, "magnetic_order": "antiferromagnetic"}, "run_times": {"this_property": ["Our DFT code, r²SCAN+U+rVV10 single point with Bader charges (46 atoms, 81 k-points, spin-polarised): 9.5 min on 16 vCPUs (AMD EPYC)."]}}